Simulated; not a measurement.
{"formula": "NiPd2Ag", "space_group": "P4/mmm", "property": "Bader charges", "method": {"name": "r²SCAN, with Bader's analysis of the density", "program": "our DFT code", "known_error": "In our tests on over 100 crystals, our DFT code's and VASP's mean charges of an element differed by 0.01 e in the median, and by about 0.3 e at most, in perchlorates, where our DFT code's match a calculation with all the electrons."}, "notes": ["A Bader charge is not an oxidation state: in a salt it's usually smaller, and in an alloy it also counts how the atoms share the space.", "Our own script averages the atoms' charges, and gives any maximum of the density on a bond between two like atoms of a non-metal or metalloid to those atoms.", "Electrons between the atoms, as in an electride, count as an atom's unless the density has a maximum there.", "The remaining notes are on the crystal's structure and ground state.", "r²SCAN can give a metal moments that are too large, or that the real one lacks, and can choose the wrong order."], "caution": "The crystal's structure or ground state is in some doubt; see the notes after the results.", "structure": {"cell": {"a": 2.803, "c": 7.379}, "sites": [["Ni", "1a", 0, 0, 0], ["Pd", "2h", 0.5, 0.5, 0.2208], ["Ag", "1b", 0, 0, 0.5]], "relaxed_in": "r²SCAN", "starting_structure": "a calculated one from the Alexandria database"}, "values": {"mean_charges_e": {"Ni": 0.35, "Pd": -0.22, "Ag": 0.09}, "mean_basin_volumes_Å3": {"Ni": 10.6, "Pd": 15.8, "Ag": 15.8}}, "ground_state": {"method": "r²SCAN", "program": "our DFT code", "energy_above_hull_meV_per_atom": 28, "magnetic_order": "antiferromagnetic", "kind_of_order_is_decided_in_this_method": false}, "notes_on_the_results": {"notes": ["The remaining notes are on the crystal's structure and ground state.", "The magnetic order is undecided, since the lowest states are too close to rank with confidence."]}, "run_times": {"this_property": ["Our DFT code, r²SCAN single point with Bader charges (8 atoms, 1,734 k-points, spin-polarised): 34 s on 16 vCPUs (AMD EPYC)."]}}